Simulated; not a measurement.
{"formula": "ScPuBr4", "space_group": "P-1", "property": "a calculation that gave no result", "of": {"calculation": "an absorption spectrum", "settings": {"gap": "HSE06", "wavelength": 589, "thickness": 500}}, "method": {"name": "an absorption spectrum, for the crystal as relaxed in r²SCAN+rVV10", "program": "dft"}, "notes": ["The remaining notes are on the crystal's structure and ground state.", "A partly filled 5f shell has several states in r²SCAN, and a calculation can end in one that is up to 0.1 eV per atom above the lowest, with another gap and another ranking of the magnetic orders. An order of the 5f electrons can distort a crystal far more here than it really does: in our tests it strained a cubic one by 3.5%.", "The ground state's two gaps alone don't show whether spin–orbit coupling has inverted the bands.", "Without a U, the gap in r²SCAN+rVV10 of a compound with moments on an open d shell can be several times too narrow.", "r²SCAN+rVV10 can choose the wrong magnetic order, or give one to a crystal that really has none."], "caution": "The crystal's structure or ground state is in some doubt; see the notes after the results.", "structure": {"cell": {"a": 6.791, "b": 7.611, "c": 8.017, "alpha": 75.09, "beta": 88.18, "gamma": 64.02}, "sites": [["Sc", "2i", 0.4471, 0.9961, 0.2603], ["Pu", "1a", 0, 0, 0], ["Pu", "1b", 0, 0, 0.5], ["Br", "2i", 0.0201, 0.2851, 0.1779], ["Br", "2i", 0.0882, 0.2477, 0.688], ["Br", "2i", 0.4803, 0.7564, 0.0471], ["Br", "2i", 0.484, 0.7434, 0.5808]], "relaxed_in": "r²SCAN+rVV10", "starting_structure": "a calculated one from the Alexandria database"}, "ground_state": {"method": "r²SCAN+rVV10", "program": "dft", "energy_above_hull_meV_per_atom": 52, "magnetic_order": "antiferromagnetic", "kind_of_order_is_decided_in_this_method": false}, "notes_on_the_results": {"notes": ["It was stopped before it finished.", "The remaining notes are on the crystal's structure and ground state.", "The crystal's relaxation began in space group C2/m with 6 atoms in the primitive cell, and didn't keep that symmetry.", "The ground state's moments on plutonium are the spins alone, without the orbital moments that spin–orbit coupling brings. The real moments on plutonium, and their order, may be quite different, or they may vanish.", "Against the structure on which the magnetic orders were first compared, the lowest one's relaxation strains the crystal by up to 3.9% and shifts atoms by up to 0.38 Å."]}, "run_times": {"this_calculation": ["r²SCAN+rVV10 single point with independent-particle optics, with its SCF unconverged, 4 runs (24 atoms, 160 k-points, spin-polarised): from 23 min to 1.7 h (both of those: 1 k-point for the optics, 99 empty bands) on 16 vCPUs (Intel Xeon), summing to 3.8 h.", "r²SCAN+rVV10 single point with independent-particle optics, out of memory (24 atoms, 160 k-points, 194 empty bands, spin-polarised): 4 s on 32 vCPUs (Intel Xeon).", "Together these used 61 vCPU-hours."]}}